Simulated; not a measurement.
{"defect": "a dangling bond on Si, backed by three C", "passivant": "F", "place": "0.9 Å into the 4H-SiC from interface 1, the Si face, (0001), of 4H-SiC under Al₂O₃", "stack": "Al₂O₃ on 4H-SiC(0001)", "series": ["one dangling bond's passivants (at H151, a dangling bond on Si, backed by three C) in a stack of Al₂O₃ on 4H-SiC(0001), by the passivant", "F on the dangling bonds in a stack of Al₂O₃ on 4H-SiC(0001)"], "model": "The clean cell has 285 atoms and is 11.1 × 11.1 Å in the plane. It repeats 12 Å of 4H-SiC and 12 Å of amorphous Al₂O₃, with no vacuum. The cell is a periodic stack of 12 Å of 4H-SiC(0001), at its own r²SCAN lattice in the plane, and 12 Å of amorphous Al₂O₃, of about 3.1 g/cm³. The channel's two faces have 13 Si–O, 7 C–Al, 6 C–O, 2 C–H and 2 Si–H bonds. The film has just enough oxygen to close every shell. The learned potentials NEP89 and PET-MAD melted the film and cooled it over about 90 ps, with restraints that kept the faces' chosen bonds, the layers and a small dipole, and kept it from crystallising. It was chosen from several such quenches for a clean gap and a weak field in the channel, in r²SCAN. r²SCAN made and undid 12 defects in it, to let it settle, and relaxed its atoms and its period. A real interface has many local structures, and this is only one model. The disorder of so small a cell leaves a built-in field of about 0.9 V/nm in the film, in HSE06, which shifts its levels with depth.", "method": "Plane-wave PAW DFT in our DFT code, with waves that fade out about a cutoff of 510 eV and end at 561, the one k-point (¼, ¼, ¼) and 0.01 eV of Gaussian smearing. The meta-GGA r²SCAN and the screened hybrid HSE06 each relaxed all the atoms, at a fixed lattice. The learned potential PET-MAD, which knows no charge, relaxed 10 starts of the bare defect and 40 with the passivant, and proposed their forms. Rough neutral single points, and then the relaxed states' orbitals, suggested which charges could be stable with the Fermi level between about -1.6 and 3.8 eV on HSE06's scale below. No charge past ±4 was tried, nor past ±2 in a cell that differs from the clean one only by an O atom or an added H. r²SCAN relaxed the likeliest forms, and any that were built by rule, with the charge +1, 0 or −1 when bare and 0 with the passivant. In each charge that the passivated one held, it also relaxed any new form among the lowest two that another learned potential found from those forms and 32 or more distortions. For the passivated defect that search had two rounds, whose starts and forms are counted together, repeats included. The second had more and other distortions, and handed up to twice as many forms to r²SCAN. HSE06 relaxed the lowest of them, and further starts. Each charge's lowest state was then solved again with a free spin and a search for lower electronic states. A charge counts only if it stays at the defect, and its periodic images are removed by this study's own solution of Komsa and Pasquarello's model for layered dielectrics. The single points are only of the charges that HSE06 holds. So small a cell can't show a shallow level. A layer's band edges are calculated apart, in the same functional on a k-mesh, and lined up by the potential at its inner atoms. They are the bulk material's, and lack a thin layer's confinement, though a monolayer's are those of the lone sheet. A crystal's have r²SCAN's shift from spin–orbit coupling, which nothing else has, and a glass's lie in the tails of its bands. No energy has vibrations or temperature.", "known_errors": "Against 10 measured activation energies of H₂'s reaction with dangling bonds and of the H's loss, with zero-point terms, HSE06 was 0.35 eV off on average (16% of their size). That missed our marks, but beat predicting no change between like cases. The others' mean misses were: HISS 0.36 eV (17%), r²SCAN 0.39 eV (18%). At the Si and Ge of a channel, its barriers counted from H₂ in the gas were on average 0.33 eV too low (21%), and its energies to free an H atom 0.48 eV too high (18%). Some of the measured barriers count from H₂ dissolved in the oxide, which could move that first error by 0.1 eV (6%) either way. Those are all in Si, SiGe, SiC or SiO₂, and no other material's, passivant's or step's energy was checked. r²SCAN's anharmonic X–H stretches were on average 2.6% from 12 measured ones, some of them on free surfaces. That failed our check, as it did no better between like cases than predicting no change. Against 10 measured levels of dangling bonds at Si and SiC under SiO₂, HSE06 was 0.58 eV off on average (28% of the gap). That failed our check, as it did no better between like cases than predicting no change. On Si its +1/0 levels were on average 0.31 eV too low (28%), and its 0/−1 levels 0.13 eV too high (12%). On SiC those of a C adatom over a second-layer C, which may not be the measured centre, were 2.01 eV too high (62%). On the hollow site, which was tried afterwards, its +1/0 level was 0.43 eV too low (13%), and its 0/−1 level 0.92 eV too high (28%). Against 46 measured levels of main-group defects in bulk crystals, placed in the middle of such stacks' channels, HSE06 gave a value for 43, and was 0.13 eV off on average (7% of the gap). That missed our marks, but beat predicting no change between like cases. Against 24 measured levels of transition metals placed likewise, HSE06 was 0.18 eV off on average (13% of the gap). That passed our check. Against 9 measured levels in insulators, which are less surely assigned, HSE06 gave a value for 7, and was 0.54 eV off on average (8% of the insulator's calculated gap), mostly too low. That missed our marks, but beat predicting no change between like cases. Against 36 measured valence offsets at insulators, HSE06 was 0.73 eV off on average (36% of their size), mostly too low. That missed our marks, but beat predicting no change between like cases. HSE06's isotropic hyperfine couplings were a median of 22% from 9 measured ones. That missed our marks, but beat predicting no change between like cases. This stack's HSE06 barrier for holes from 4H-SiC into amorphous Al₂O₃, at its (0001) face, is 0.25 eV (14%) under one laboratory's measurement. This stack's HSE06 barrier for electrons from 4H-SiC into amorphous Al₂O₃, at its (0001) face, is 0.89 eV (57%) under one laboratory's measurement. A 4×4 k-mesh moved r²SCAN's formation energies of seven defects by up to 0.03 eV (about 1%) in a stack on Si that is 12 Å wide, and a Si vacancy's by 0.18 eV (about 5%) in one of 11 Å. The search for forms had one round unless the method says two, and it can miss a lower one, above all in a glass. After one round, a harder search put some charge over 0.1 eV lower in r²SCAN in 18 of 70 random defects, by 0.55 eV on average (19% of those formation energies) and up to 1.3. After two, a third round did so in 8 of 50 others, by 0.47 eV on average (23% of those formation energies) and up to 1.0. A state with fewer than two unpaired electrons had our DFT code's light search for lower electronic states, and its standard one lowered none of 180 such states. In 139 defects, VASP's r²SCAN levels on the same structures differed by 0.02 eV on average (0.8% of the first layer's HSE06 gap). In 73 cases drawn at random, a wider search from another seed found a passivated form over 0.1 eV lower in r²SCAN for 21, by up to 3.44 eV (74% of its binding energy). In 69 cases, VASP's r²SCAN binding energy on the same structures differed by 0.03 eV on average (0.5%).", "notes": ["The stack was built round an H atom at this site, so a larger passivant may have less room than one that was there as the insulator grew.", "In each charge the search preferred forms in which the passivant stays as a cap on that atom. One with other bonds can be lower.", "The lone interstitial: In HSE06's charge +1 it brings the new bonds Si51–F286 and C66–F286. In HSE06's charge −1 it brings the new bonds C8–C35, Si51–F286, Si60–F286, O170–Al244 and Al254–O282. In HSE06's charge −1 the stack has rebonded well beyond the defect, and an atom over 5 Å away has moved by over 1 Å. Its energy and levels include that rearrangement. In HSE06's charge −1 one of the interface's own C–O bonds has broken (C8–O171), which takes up to two electrons. A level that breaks it may be the stack's own, and not the defect's.", "With the passivant: No other charge was run, as no form had an orbital at the defect that could take one in that range. This cell can't show a shallow level."], "conventions": "Edges, levels and orbitals count from each functional's own valence edge of 4H-SiC, where that layer comes nearest to the bare defect, though a lone interstitial inside that layer counts from the edge at its own place. A built-in field makes that edge vary with depth, which moves any energy that changes the charge. A binding energy is what it takes to remove the passivant, and a reaction energy is negative where passivation gives energy off. An energy at an edge or at mid-gap has the Fermi level there in 4H-SiC, and each defect in its lowest held charge. Atoms keep their numbers in the clean stack, added ones follow those, and z runs across the layers. Each near atom is at its periodic image nearest the defect, so a bond may cross the cell's edge. An IAO charge is an atom's charge in our DFT code's intrinsic atomic orbitals.", "band_edges_eV": {"HSE06": {"4H-SiC": {"valence": 0.0, "conduction": 3.13}, "amorphous Al₂O₃": {"valence": -1.6, "conduction": 3.84}}, "HISS": {"4H-SiC": {"valence": 0.0, "conduction": 3.67}, "amorphous Al₂O₃": {"valence": -1.91, "conduction": 4.59}}, "TASK": {"4H-SiC": {"valence": 0.0, "conduction": 2.96}, "amorphous Al₂O₃": {"valence": -1.37, "conduction": 4.75}}, "r²SCAN": {"4H-SiC": {"valence": 0.0, "conduction": 2.6}, "amorphous Al₂O₃": {"valence": -1.2, "conduction": 3.17}}, "G₀W₀ from HSE06, in the bulk crystal, on HSE06's scale, with no like correction to the defect's levels": {"known_error": "G₀W₀'s edges aren't shown to be better than the hybrids'. It has no vertex terms or vibrations, its gap of Si is 1.41 eV, or 26% over the 1.12 measured at room temperature, and a start from r²SCAN made seven crystals' gaps 6 to 15% narrower.", "4H-SiC": {"valence": -0.68, "conduction": 3.01}}}, "binding_energy_eV": {"against a free F atom": {"with both in charge 0": {"HSE06": 6.14, "HISS": 6.32, "r²SCAN": 6.35}, "at the valence edge": {"HSE06": 4.49, "HISS": 4.35, "r²SCAN": 5.2}, "at mid-gap": {"HSE06": 6.06, "HISS": 6.19, "r²SCAN": 6.35}, "at the conduction edge": {"HSE06": 5.53, "HISS": 5.65, "r²SCAN": 5.87}}, "against interstitial F, as found at one place 4.8 Å into the 4H-SiC": {"at the valence edge, where HSE06 gives that the charge +1": {"HSE06": 4.55, "r²SCAN": 5.47}, "at mid-gap, where HSE06 gives that the charge −1": {"HSE06": 6.15, "r²SCAN": 6.05}, "at the conduction edge, where HSE06 gives that the charge −1": {"HSE06": 4.06, "r²SCAN": 4.27}}}, "reaction_energy_at_mid-gap_eV": {"exchanging atoms with F₂ molecules": {"HSE06": -5.28, "HISS": -5.54, "r²SCAN": -5.49}, "from HF, giving off 1/2 H₂": {"HSE06": -2.37, "HISS": -2.5, "r²SCAN": -2.67}}, "effect on the gap of 4H-SiC": {"bare, it has a deep level in the gap; with the passivant, it is neutral across the gap": ["HSE06", "HISS", "r²SCAN"]}, "lowest_held_charges_as_the_Fermi_level_rises_through_that_gap": {"bare": {"HSE06": ["+1", "0", "−1"], "HISS": ["+1", "0", "−1"], "TASK": ["+1", "0", "−1"], "r²SCAN": ["+1", "0", "−1"]}, "passivated": {"HSE06": ["0"], "HISS": ["0"], "r²SCAN": ["0"]}}, "charge_transition_levels_eV": {"bare": {"+1/0": {"HSE06": 1.66, "HISS": 1.97, "TASK": 1.33, "r²SCAN": 1.14}, "0/−1": {"HSE06": 2.52, "HISS": 3.01, "TASK": 2.25, "r²SCAN": 2.12}}, "passivated": "No deep level was found."}, "agreement_of_the_functionals": {"spread_of_the_binding_energy_at_mid-gap": "0.29 eV, or 5% of HSE06's binding energy", "all_give_the_reaction_with_the_elements_one_sign": true, "all_give_one_effect_on_the_gap": true}, "bare_at_mid-gap_in_HSE06": [{"charge": "+1", "net_spin_moment_mu_B": 0, "atoms": [{"atom": "Si136", "bonds_angstrom": {"C133": 1.804, "C121": 1.808, "C122": 1.813}, "bond_angles_degrees": [118.8, 119.0, 119.8], "iao_charge": 1.21, "iao_charge_in_the_clean_stack": 0.94}], "largest_move_of_a_host_atom_angstrom": {"within 5 Å": 0.39, "beyond": 0.1}, "localised_orbitals": [{"eV": 2.63, "spin": "both", "filling": 0.0, "share_on_the_near_atoms": 0.69, "largest_shares": {"Si136": 0.38}}], "included_correction_for_periodic_images_eV": 0.11}], "passivated_in_HSE06": [{"charge": "0", "net_spin_moment_mu_B": 0, "atoms": [{"atom": "F286", "bonds_angstrom": {"Si136": 1.607}, "iao_charge": -0.49}, {"atom": "Si136", "bonds_angstrom": {"F286": 1.607, "C121": 1.855, "C122": 1.858, "C133": 1.859}, "bond_angles_degrees": [103.0, 103.3, 109.8, 112.2, 113.3, 114.2], "iao_charge": 1.35, "iao_charge_in_the_clean_stack": 0.94}], "new_bonds_angstrom": {"Si136–F286": 1.61}, "largest_move_of_a_host_atom_angstrom": {"within 5 Å": 0.12, "beyond": 0.04}, "included_correction_for_periodic_images_eV": 0.0, "near_atoms_angstrom": {"Si136": [-0.04, 0.05, -0.8], "F286": [0.04, -0.05, 0.8], "C122": [1.68, 0.57, -1.27], "C121": [-0.47, -1.68, -1.31], "C133": [-1.35, 1.27, -1.3], "Al264": [-2.06, -0.65, 2.15], "O165": [-2.11, -2.06, 0.93], "O213": [-1.36, 0.93, 2.62], "Si140": [0.81, -2.92, -0.66], "Si137": [2.97, -0.64, -0.65], "Si150": [-2.2, -2.14, -0.7], "Si148": [-0.94, 3.01, -0.67], "O191": [-0.75, -1.69, 2.84], "Al200": [0.16, 1.07, 3.47], "Si106": [-0.48, -1.68, -3.19], "O226": [1.48, -0.06, 3.32], "Si107": [1.68, 0.57, -3.18], "Si118": [-1.34, 1.29, -3.18], "C91": [-0.04, 0.06, -3.79]}}], "run_times": ["r²SCAN relaxation in our DFT code, 10 runs (284 to 286 atoms): 49 to 259 s each on 16 vCPUs (AMD EPYC, Intel Xeon).", "search of the defect's forms with the learned potential PET-MAD, 5 runs (284 to 286 atoms): 246 to 754 s each on 16 vCPUs (AMD EPYC).", "r²SCAN single point with a search for lower states in our DFT code, 4 runs (284 to 285 atoms): 80 to 188 s each on 16 vCPUs (AMD EPYC, Intel Xeon).", "r²SCAN rough single points on the proposed forms in our DFT code, 10 runs (284 to 286 atoms): 41 to 419 s each on 16 vCPUs (AMD EPYC, Intel Xeon, Intel Xeon 6975P-C).", "HSE06 relaxation in our DFT code, 4 runs (284 to 285 atoms): 221 to 498 s each on 16 vCPUs (AMD EPYC, Intel Xeon).", "HSE06 single point with a search for lower states in our DFT code, 4 runs (284 to 285 atoms): 27 to 33 s each on one H200.", "HISS single point with a search for lower states in our DFT code, 4 runs (284 to 285 atoms): 42 to 75 s each on one H200.", "TASK single point with a search for lower states in our DFT code, 4 runs (284 to 285 atoms): 85 to 163 s each on 16 vCPUs (AMD EPYC, Intel Xeon).", "relaxations with a learned potential, and not DFT, 8 runs (285 to 286 atoms): 7 to 14 s each on one shared H100.", "r²SCAN single point with a search for lower states in our DFT code, 7 runs (285 to 286 atoms): 10 to 18 s each on one H100.", "HSE06 relaxation in our DFT code, 4 runs (285 to 286 atoms): 13 to 33 s each on one H100.", "HSE06 single point with a search for lower states in our DFT code, 4 runs (285 to 286 atoms): 30 to 42 s each on one H100.", "HISS single point with a search for lower states in our DFT code (285 atoms): 44 s on one H100.", "r²SCAN relaxation in our DFT code, 19 runs (285 to 286 atoms): 10 to 29 s each on one H100."]}